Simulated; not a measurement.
{"formula": "MnAlF5", "space_group": "Immm", "property": "relaxed structure and formation energy", "method": {"name": "r²SCAN+U (U = 1.7 eV on Mn)", "program": "dft", "known_error": "On oxides and halides with a U in our tests, it missed measured formation enthalpies by 0.03 eV per atom and volumes by 1% on average. Its competing phases and elements may have used any of our builds. Put on one zero, their energies agreed within 0.13 meV per atom in nine of ten, but about one magnetic run in fifty ended in another state."}, "notes": ["A learned potential took the relaxation's first steps, and DFT finished it. No distortion of lower symmetry was looked for, except any that an order of spins or orbitals brings, so the crystal may be unstable against one.", "The hull is built from a list of measured and predicted phases of these elements, in the same method. Most of those were relaxed by a learned potential and then loosely by DFT, which in a few left the potential's cell as it was.", "The energies of the metals with a U, and of O₂, F₂ and Cl₂, each have a shift that is fitted to measured formation enthalpies.", "In our tests on fluorides of Cr and Co, the method favoured the metal's higher valence by about 0.2 eV per metal atom, which bears on the energy above the hull.", "A label such as F1 counts that element's sites, in the structure's order.", "The formation energy is relative to Mn's fitted energy, fcc Al and F₂'s fitted energy.", "The relaxed crystal is itself among the listed phases, one from the Materials Project.", "Its gap is called direct or indirect in the zone of the magnetic cell, which is twice as large as the crystal's primitive cell and folds its bands.", "In our tests on five chlorides and bromides, the gap in r²SCAN with a U was up to 1.5 eV too narrow. We have tested no fluoride, whose gap may be several eV too narrow.", "r²SCAN+U can choose the wrong magnetic order, or give one to a crystal that really has none."], "structure": {"cell": {"a": 3.593, "b": 6.26, "c": 7.597}, "sites": [["Mn", "2a", 0, 0, 0], ["Al", "2c", 0.5, 0.5, 0], ["F", "2d", 0.5, 0, 0.5], ["F", "4h", 0, 0.2909, 0.5], ["F", "4i", 0, 0, 0.266]], "relaxed_in": "r²SCAN+U (U = 1.7 eV on Mn)", "before_relaxation": {"source": "a calculated one from the Alexandria database", "space_group": "Immm", "cell": {"a": 3.633, "b": 6.369, "c": 7.684}, "sites": [["Mn", "2a", 0, 0, 0], ["Al", "2c", 0.5, 0.5, 0], ["F", "2d", 0.5, 0, 0.5], ["F", "4h", 0, 0.2904, 0.5], ["F", "4i", 0, 0, 0.2663]]}}, "values": {"formation_energy_eV_per_atom": -3.472, "energy_above_hull_meV_per_atom": 14, "band_gap_eV": 4.85, "gap_is_direct": true, "least_direct_gap_eV": 4.85, "density_g_per_cm3": 3.44, "volume_Å3_per_atom": 12.21, "magnetic_order": "antiferromagnetic", "kind_of_order_is_decided_in_this_method": true, "net_moment_μB_per_formula_unit": 0.0, "dimensions_of_bonding": 3, "is_polar": false, "nearest_neighbours_Å": {"Al–F": 1.78, "Mn–F": 2.02}, "neighbours": {"Mn": "6 F (2 at 2.02 and 4 at 2.22 Å) [MnF₆ octahedron, angles 72 to 108°]", "Al": "6 F (2 at 1.78, 2 at 1.80 and 2 at 1.82 Å) [AlF₆ octahedron]", "F1": "2 Al at 1.80 Å (180° apart)", "F2": "1 Al at 1.82 Å and 2 Mn at 2.22 Å", "F3": "1 Al at 1.78 Å and 1 Mn at 2.02 Å (Al–F–Mn 180°)"}, "shortest_distances_of_other_pairs_Å": {"Mn–Mn": 3.59, "Al–Al": 3.59, "Mn–Al": 3.61}, "lowest_mixture_of_other_formulas": [{"formula": "AlF3", "space_group": "R-3c", "share_of_atoms": 0.571, "formation_energy_eV_per_atom": -3.886, "structure_is_from": "the Materials Project"}, {"formula": "MnF2", "space_group": "P4_2/mnm", "share_of_atoms": 0.429, "formation_energy_eV_per_atom": -2.953, "structure_is_from": "the Materials Project"}], "energy_above_that_mixture_meV_per_atom": 14}, "measured": ["Measured on MnAlF5 (Ama2): density 3.52 g/cm³ (pycnometry).", "Measured on MnAlF5 (Cmcm): volume 12.03 Å³/atom (diffraction)."], "notes_on_the_results": {"notes": ["Through its 6 F, Mn shares edges with 2 Mn, and corners with 6 Al. Through its 6 F, Al shares corners with 6 Mn and 2 Al (Al–F–Al 180°).", "Another structure of this formula, a measured one (COD 1000348) in space group Cmcm, lies 2 meV per atom below the crystal, which counts as a tie, and has nearly the same volume.", "Occupations of the d shells' natural orbitals, out of 1 for each spin, with U = 1.7 eV on Mn: Mn, majority 1.00 × 4, 0.99 and minority 0.07, 0.05, 0.03, 0.02, 0.01."]}, "run_times": {"relaxation_and_ground_state": ["The learned potential PET-OMat, first guess at the structure, which DFT may not use (7 atoms): 11 s on 4 vCPUs (AMD EPYC).", "r²SCAN+U single point, 11 runs (spin-polarised): from 6 s (7 atoms, 96 k-points, light settings) to 16 s (7 atoms, 540 k-points) on 4 vCPUs (AMD EPYC), summing to 1.7 min.", "r²SCAN+U single point, 3 runs (spin-polarised): from 6 s (28 atoms, 32 k-points, light settings) to 11 s (14 atoms, 288 k-points) on 16 vCPUs (AMD EPYC), summing to 25 s.", "r²SCAN+U relaxation (7 atoms, 135 k-points, spin-polarised, 6 steps): 15 s on 4 vCPUs (AMD EPYC).", "r²SCAN+U single point with band energies, 2 runs (14 atoms, 288 k-points, spin-polarised): 10 s (bands at 10 k-points) and 15 s (bands at 90 k-points) on 16 vCPUs (AMD EPYC).", "Together these used 22 vCPU-minutes."]}}